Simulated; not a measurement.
{"formula": "SnMo6Se8", "space_group": "R-3", "property": "Mössbauer parameters", "of": {"nucleus": "119Sn"}, "method": {"name": "r²SCAN", "program": "dft", "known_error": "In our tests its isomer shifts missed 27 measured ones by 0.12 mm/s on average, and its splittings were typically a quarter off, and too large for tin(II)."}, "notes": ["The parameters are for atoms at rest. Velocities are for the γ ray of 23.87 keV. The splitting has the sign of eQVzz, for the excited level's tabulated quadrupole moment Q of −132 mb (Stone, IAEA, INDC(NDS)-0833, 2021).", "The isomer shift is against CaSnO₃ or SnO₂, from the density at the nucleus by a straight line that is fitted to the measured shifts of 27 sites. How well it ranks similar crystals hasn't been tested.", "Spin–orbit coupling is left out, which can move the gradients at and beside Sn. In our tests it moved some heavy elements' by next to nothing, and Bi's in Bi₂Se₃ by over half."], "values": {"sites": {"Sn": {"isomer_shift_mm_per_s": 3.85, "quadrupole_splitting_mm_per_s": 0.67, "Vzz_1e21_V_per_m2": -8.1, "asymmetry": 0, "Vzz_axis": "along c (towards a neighbouring Se)"}}}, "structure": {"cell": {"a": 9.626, "c": 11.942}, "sites": [["Sn", "3a", 0, 0, 0], ["Mo", "18f", 0.0144, 0.1664, 0.4074], ["Se", "6c", 0, 0, 0.2406], ["Se", "18f", 0.0031, 0.3725, 0.2512]], "relaxed_in": "r²SCAN", "starting_structure": "a calculated one from the Materials Project"}, "ground_state": {"method": "r²SCAN", "program": "dft", "energy_above_hull_meV_per_atom": 28, "magnetic_order": "none"}, "notes_on_the_results": {"notes": ["By Löwdin's projections, Sn's valence shell holds 1.89 s and 1.60 p electrons, of which the p orbital along the axis of Vzz holds 0.58 electrons, and the two across it 0.51 each on average. These counts move charge from anions to cations, so they compare only between sites with like neighbours, and to about 0.03 electron. In our tests an imbalance of under 0.2 electron followed the gradient poorly. In a few test crystals an s electron was worth about +3.6 mm/s of shift, and a p electron −0.4.", "The remaining notes are on the crystal's structure and ground state.", "The ground state's Fermi level lies about 0.3 eV below a gap of about 0.9 eV, with 2 holes between them for every 15 atoms."]}, "run_times": {"this_property": ["r²SCAN single point with electric field gradients, 2 runs (15 atoms): 9 s (250 k-points) and 19 s (648 k-points) on 16 vCPUs (AMD EPYC).", "r²SCAN single point (15 atoms, 250 k-points): 16 s on 16 vCPUs (AMD EPYC).", "Together these used 12 vCPU-minutes."]}}